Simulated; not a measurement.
{"formula": "RbTbSe2", "space_group": "R-3m", "property": "relaxed structure and ground state", "method": {"name": "r²SCAN", "program": "our DFT code", "in_general": "The crystal is relaxed with density functional theory in our DFT code, a plane-wave PAW code, using r²SCAN, a meta-GGA functional, with spin. DFT starts from a learned potential's guess (PET-MAD or PET-OMat) where that lies near the starting structure, and from the starting structure too where the guess goes far. A few collinear magnetic orders are tried wherever a moment survives, and the relaxation keeps the starting symmetry unless such an order lowers it. All this is at 0 K, for perfectly ordered crystals, without zero-point energy, spin–orbit coupling, a Hubbard U or long-range dispersion forces.", "caveats": ["Holding 4f in the core leaves false steps in formation energy. Beyond La's own error against measurement, our sesquioxides in plain r²SCAN are bound too weakly by 0.4 eV for each Pr, 0.25 for Nd and 0.1 for Sm, and too strongly by up to 0.1 for Tb to Er and 0.2 for Tm.", "The steps are smaller in alloys. The energy above competing phases mostly cancels these steps. A frozen 4f shell overstates the lanthanides' contraction. In our r²SCAN tests against measured cells, insulators' volumes were typically 2% too large with Pr or Nd and 1 to 2% too small with Dy to Tm, against 0.5% too large with Y, La or Lu.", "Our PAW files hold the 4f electrons of Tb in the core, as those of a trivalent ion, so its 4f moments and levels are left out unless a method treats that shell by name."]}, "notes": ["Tb is calculated as trivalent, with its 4f electrons held in the core, so their moment and levels are left out. Its PAW file is pslibrary's, regenerated by Quantum ESPRESSO 7.5's atomic code with an added f projector that was set by agreement with VASP.", "Holding 4f in the core leaves false steps in formation energy. Beyond La's own error against measurement, our sesquioxides in plain r²SCAN are bound too weakly by 0.4 eV for each Pr, 0.25 for Nd and 0.1 for Sm, and too strongly by up to 0.1 for Tb to Er and 0.2 for Tm. Gd's and Lu's, with 4f in the valence, are 0.15 and 0.2 too weak on that scale. The steps are smaller in alloys. The energy above competing phases mostly cancels these steps. A frozen 4f shell overstates the lanthanides' contraction. In our r²SCAN tests against measured cells, insulators' volumes were typically 2% too large with Pr or Nd and 1 to 2% too small with Dy to Tm, against 0.5% too large with Y, La or Lu."], "values": {"volume_Å3_per_atom": 30.86, "density_g_per_cm3": 5.41, "band_gap_eV": 2.3, "least_direct_gap_eV": 3.03, "magnetic_order_without_4f_moments": "none"}, "structure": {"cell": {"a": 4.234, "c": 23.852}, "sites": [["Rb", "3a", 0, 0, 0], ["Tb", "3b", 0, 0, 0.5], ["Se", "6c", 0, 0, 0.2322]], "relaxed_in": "r²SCAN", "starting_structure": "a measured one from the Crystallography Open Database", "before_relaxation": {"space_group": "R-3m", "cell": {"a": 4.22, "c": 23.631}, "sites": [["Rb", "3a", 0, 0, 0], ["Tb", "3b", 0, 0, 0.5], ["Se", "6c", 0, 0, 0.2327]]}}, "measured": ["Measured at 153 K: a = 4.220 Å and c = 23.631 Å (Deng et al., Inorganic Chemistry, 2002; COD 4318775). The relaxed volume is 1.6% larger. In the measured cell, the relaxed fractional coordinates put every atom within 0.02 Å of its measured place."], "notes_on_the_results": {"notes": ["Relaxed RbTbSe₂: space group R-3m, 4 atoms in the primitive cell, 30.86 Å³ per atom, 5.41 g/cm³", "Neighbours: Rb has 6 Se at 3.43 Å [RbSe₆ octahedron, angles 76 to 104°]. Tb has 6 Se at 2.90 Å [TbSe₆ octahedron, angles 86 to 94°]. Se has 3 Tb at 2.90 Å and 3 Rb at 3.43 Å.", "Formation energy: −2.036 eV per atom, from bcc Rb (space group Im-3m), hcp Tb (space group P6_3/mmc; taken without spin, though weak 5d moments would lower it by about 20 meV per atom) and trigonal Se (space group P3_121).", "Magnetism: no moments survive from a start with parallel spins. Tb's 4f moment is left out, since its 4f electrons are held in the core.", "Band gap (r²SCAN): 2.30 eV, indirect, from Γ to the zone-boundary point k = (0, 0.5, 1). The least direct gap is 3.03 eV, at the zone-boundary point k = (0, 0.5, 1). Here k is in the reciprocal axes of the conventional cell."]}, "run_times": {"this_calculation": ["Our DFT code, r²SCAN single point, 2 runs (4 atoms): 7 s (100 k-points, spin-polarised) and 7 s (392 k-points) on 4 vCPUs (AMD EPYC).", "Our DFT code, r²SCAN relaxation (4 atoms, 100 k-points, 5 steps): 10 s on 4 vCPUs (AMD EPYC).", "Our DFT code, r²SCAN single point with band energies, 2 runs (4 atoms, 81 k-points): 4 s (bands at 8 k-points) and 5 s (bands at 50 k-points) on 4 vCPUs (AMD EPYC).", "Together these used 2.2 vCPU-minutes."]}}